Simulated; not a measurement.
{"step": "O–H → bare O + H on a nearby anion", "site": "a dangling bond on O, backed by one Si", "place": "5.3 Å into the amorphous SiO₂ from interface 1, Si(001) under SiO₂", "stack": "SiO₂ on Si(001) (model 3)", "series": ["X–H → bare X + H on a nearby anion (X is the site's own atom), at the dangling bond that H115 leaves in a stack of SiO₂ on Si(001) (model 3), and in stacks of the same bonding, by the channel's share of Ge"], "model": "The clean cell has 208 atoms and is 10.9 × 10.9 Å in the plane. It repeats 18 Å of Si and 12 Å of amorphous SiO₂, with no vacuum. In the plane the Si has r²SCAN's lattice constant (a = 5.444 Å). The film is one small, fully bonded network of about 2.2 g/cm³, which stands in for the glass. The channel's atoms with one, two and three bonds to O number 2, 5 and 2 at interface 1, and 2, 5 and 0 at interface 2. The cell is one of 48 networks that were annealed by switching bonds under a model of springs, with six H atoms on chosen sorts of site. The learned potential PET-MAD relaxed the lowest, and r²SCAN chose among eight for a low energy, a clean gap, a small field in the channel and a usual density. The cell was aged until 47 anneals and pushes with PET-MAD proposed nothing that r²SCAN put 0.01 eV lower. r²SCAN then relaxed its atoms and its period. A real interface has many local structures, and this is only one. The disorder of so small a cell leaves a built-in field of about 0.5 V/nm in the film, in HSE06, which shifts its levels with depth.", "method": "Plane-wave PAW DFT in our DFT code, with waves that fade out about a cutoff of 510 eV and end at 561, the one k-point (¼, ¼, ¼) and 0.01 eV of Gaussian smearing. A model of springs sketched routes for this step, with its possible partners and the sides from which they meet. PET-MAD and another learned potential followed those, and proposed 5 routes. The meta-GGA r²SCAN took a single point at each one's top, and relaxed the ends of each, with all atoms free in a fixed lattice. It ran a climbing-image nudged elastic band of five inner images on 2 of them, and the one with about the lowest top is given, with a preference for the named bonds and for low ends. The screened hybrid HSE06 then relaxed that route's ends and band again. The values in the double range-separated hybrid HISS are single points on HSE06's structures. The values in the GGA RPBE are single points on r²SCAN's structures. The periodic images of each stage's fitted dipole are removed by this study's own model of layered dielectrics. Every functional's start, top and end were solved with a search for lower electronic states. This is one step at one site of one model, and another mechanism can be lower. The energies have no vibrations, tunnelling or temperature.", "known_errors": "Against 10 measured activation energies of H₂'s reaction with dangling bonds and of the H's loss, with zero-point terms, HSE06 was 0.35 eV off on average (16% of their size). That missed our marks, but beat predicting no change between like cases. The others' mean misses were: HISS 0.36 eV (17%), r²SCAN 0.39 eV (18%). At the Si and Ge of a channel, its barriers counted from H₂ in the gas were on average 0.33 eV too low (21%), and its energies to free an H atom 0.48 eV too high (18%). Some of the measured barriers count from H₂ dissolved in the oxide, which could move that first error by 0.1 eV (6%) either way. Those are all in Si, SiGe, SiC or SiO₂, and no other material's, passivant's or step's energy was checked. In 162 cases drawn at random, a wider search from another seed found a top over 0.1 eV lower in r²SCAN for 11, by up to 1.05 eV (65% of its barrier). In 124 cases, VASP's r²SCAN barrier on the same structures differed by 0.01 eV on average (0.9%).", "conventions": "The reaction energy is the end's less the start's. Each is this route's own local minimum, with the reactants or the products side by side, and their lowest form can lie well under it. Atoms keep their numbers in the clean stack, but for added ones and the site's own H, which follow those, and z runs across the layers. Each near atom is given in one periodic image, so a bond may cross the cell's edge. An IAO charge is an atom's charge in our DFT code's intrinsic atomic orbitals.", "bonds_in_HSE06": {"broken": ["O114–H209"], "formed": ["O166–H209"]}, "barrier_eV": {"HSE06": 2.91, "HISS": 3.08, "r²SCAN": 2.89, "RPBE": 2.68}, "reverse_barrier_eV": {"HSE06": 0.44, "HISS": 0.52, "r²SCAN": 0.45, "RPBE": 0.38}, "reaction_energy_eV": {"HSE06": 2.47, "HISS": 2.57, "r²SCAN": 2.44, "RPBE": 2.3}, "agreement_of_the_functionals": {"spread_of_the_barrier": "0.40 eV, or 14% of HSE06's barrier", "all_give_the_reaction_energy_one_sign": true}, "paths": {"HSE06": {"distance_along_it_angstrom": [0.0, 1.28, 2.41, 3.85, 5.32, 6.81, 8.46], "uncorrected_energy_eV": [0.0, 0.12, 0.05, 0.2, 2.92, 2.56, 2.49], "lengths_angstrom": {"O114–H209": [0.96, 0.95, 0.96, 0.96, 1.61, 3.16, 3.58], "O166–H209": [2.98, 3.5, 3.12, 2.69, 1.06, 0.96, 0.97]}}, "r²SCAN": {"distance_along_it_angstrom": [0.0, 1.12, 2.56, 3.88, 4.89, 6.18, 7.21], "uncorrected_energy_eV": [0.0, 0.06, 0.27, 2.89, 2.63, 2.47, 2.45], "lengths_angstrom": {"O114–H209": [0.96, 0.96, 0.96, 1.63, 2.79, 3.46, 3.59], "O166–H209": [2.99, 3.07, 2.58, 1.07, 0.97, 0.97, 0.97]}}}, "hydrogen's_vibrations_in_r²SCAN": {"moving_atoms_with_all_others_held": ["H209"], "harmonic_modes_per_cm": {"start": [445, 879, 3643], "top": ["92i", 1257, 2285], "end": [398, 1035, 3600]}, "zero_point_energy_to_add_eV": {"barrier": {"H": -0.088, "D": -0.062}, "reverse_barrier": {"H": -0.092, "D": -0.065}, "reaction_energy": {"H": 0.004, "D": 0.003}}}, "rates": {"about": "Estimates as (kT/h) exp(−barrier/kT), with any zero-point term above, and with no entropy or tunnelling. They are for atoms that already lie as at that end, so the supply of a reactant isn't in them. A barrier under 0.15 eV has none, nor has a path with no top between its ends, or an end that is held or that lies over a dip. The isotope ratio is from the harmonic partition functions of the modes above. An error of 0.1 eV is a factor of 18 at 125 °C, and of 6 at 400 °C.", "forward at 125 °C": {"log10_per_second": {"HSE06": -22.8, "HISS": -25.0, "r²SCAN": -22.5, "RPBE": -19.9}, "spread_in_decades": 5.1, "rate_over_that_with_D_for_every_moving_H": 2.6}, "forward at 400 °C": {"log10_per_second": {"HSE06": -8.0, "HISS": -9.3, "r²SCAN": -7.8, "RPBE": -6.3}, "spread_in_decades": 3.0, "rate_over_that_with_D_for_every_moving_H": 2.0}, "reverse at 125 °C": {"log10_per_second": {"HSE06": 8.5, "HISS": 7.5, "r²SCAN": 8.4, "RPBE": 9.3}, "spread_in_decades": 1.8, "rate_over_that_with_D_for_every_moving_H": 2.7}, "reverse at 400 °C": {"log10_per_second": {"HSE06": 10.5, "HISS": 9.9, "r²SCAN": 10.5, "RPBE": 11.0}, "spread_in_decades": 1.1, "rate_over_that_with_D_for_every_moving_H": 2.0}}, "electrons_in_HSE06": {"gap of Si, eV": 1.13, "start": {"iao_charges": {"H209": 0.4, "O114": -0.86, "O166": -0.92}}, "top": {"iao_charges": {"H209": 0.42, "O114": -1.0, "O166": -0.81}, "localised orbitals over the valence edge of Si": [{"eV": -2.72, "spin": "both", "filling": 1.0, "largest_shares": {"O114": 0.57}}, {"eV": -2.42, "spin": "both", "filling": 1.0, "largest_shares": {"O114": 0.75}}]}, "end": {"iao_charges": {"H209": 0.45, "O114": -1.0, "O166": -0.76}, "localised orbitals over the valence edge of Si": [{"eV": -2.01, "spin": "both", "filling": 1.0, "largest_shares": {"O114": 0.83}}, {"eV": -1.77, "spin": "both", "filling": 1.0, "largest_shares": {"O114": 0.81}}]}}, "ends_in_HSE06": {"start": [{"atom": "H209", "bonds_angstrom": {"O114": 0.96}}, {"atom": "O114", "bonds_angstrom": {"H209": 0.96, "Si124": 1.61}, "bond_angles_degrees": [120.7]}, {"atom": "O166", "bonds_angstrom": {"Si126": 1.616, "Si124": 1.637}, "bond_angles_degrees": [125.1]}], "end": [{"atom": "H209", "bonds_angstrom": {"O166": 0.965}}, {"atom": "O114", "bonds_angstrom": {"Si124": 1.514}}, {"atom": "O166", "bonds_angstrom": {"H209": 0.965, "Si126": 1.708, "Si124": 1.88}, "bond_angles_degrees": [116.6, 117.5, 118.1]}]}, "near_atoms_in_HSE06_angstrom": {"start": {"H209": [1.06, -1.29, 1.28], "O166": [0.68, 0.43, -1.13], "O114": [0.62, -1.71, 0.54], "Si124": [0.87, -1.19, -0.97], "Si126": [1.42, 1.55, -0.23], "O147": [0.44, 2.18, 0.87], "O168": [2.56, 0.73, 0.57], "O177": [-0.26, -1.92, -1.84], "O157": [2.33, -1.58, -1.53], "O148": [1.82, -0.31, 2.77], "O183": [2.13, 2.72, -1.07], "Si119": [3.01, 0.58, 2.11], "O162": [-0.15, -1.84, 3.62], "O204": [-0.76, 3.61, -2.14], "Si138": [-0.9, -3.28, -2.41], "Si142": [1.12, -0.96, 4.07], "Si127": [3.8, -2.19, -1.33], "O191": [-2.26, 1.92, -3.61], "O158": [4.3, -2.02, 0.19], "O180": [4.41, -0.2, 2.11], "Si131": [-1.2, 3.15, -3.63], "O192": [-0.23, -4.64, -1.83], "O190": [0.14, 2.68, -4.38], "O178": [2.22, -1.91, 4.79], "O208": [2.09, 1.08, -5.16], "Si99": [0.87, 2.04, -5.69]}, "top, those over 0.1 Å from the start": {"H209": [0.0, 0.0, 0.0], "O166": [0.49, 0.42, -0.85], "O114": [0.24, -1.48, 0.58], "Si124": [0.81, -1.42, -0.85], "Si126": [1.49, 1.58, -0.13], "O147": [0.58, 2.27, 0.99], "O177": [-0.12, -2.0, -2.03], "O157": [2.34, -1.6, -1.32], "O148": [1.9, -0.2, 2.86], "O183": [2.15, 2.64, -1.14], "Si138": [-0.88, -3.34, -2.5], "O158": [4.43, -2.07, 0.22]}, "end, those over 0.1 Å from the start": {"H209": [0.74, 0.7, -2.16], "O166": [0.76, 0.46, -1.23], "O114": [0.63, -1.46, 0.69], "Si124": [0.89, -1.36, -0.79], "O148": [1.86, -0.11, 2.92]}}, "other_routes_in_r²SCAN": ["Its end relaxed to the start's bonds, or most of the way.", "Its end relaxed to the start's bonds, or most of the way.", "Its top lies 0.10 eV over the given one's."], "run_times": ["r²SCAN relaxation in our DFT code (208 atoms): 37 s on 16 vCPUs (AMD EPYC).", "r²SCAN single point with a search for lower states in our DFT code, 4 runs (208 atoms): 67 to 194 s each on 16 vCPUs (AMD EPYC, Intel Xeon, Intel Xeon 6975P-C).", "sketches of the reaction's routes from a model of springs: 5 s on 2 vCPUs (AMD EPYC).", "searches for saddles and their ends with a learned potential, and not DFT (208 atoms): 24 s on one shared H100.", "r²SCAN single point in our DFT code, 5 runs (208 atoms): 23 to 52 s each on 16 vCPUs (AMD EPYC, Intel Xeon).", "r²SCAN relaxation of a reaction's end in our DFT code, 10 runs (208 atoms): 40 to 268 s each on 16 vCPUs (AMD EPYC, AMD EPYC 9755, Intel Xeon, Intel Xeon 6975P-C).", "search of the reaction's routes with the learned potential PET-MAD (208 atoms): 673 s on 16 vCPUs (Intel Xeon).", "r²SCAN elastic band in our DFT code, 2 runs (208 atoms): 632 to 1,294 s each on 16 vCPUs (Intel Xeon, Intel Xeon 6975P-C).", "HSE06 relaxation in our DFT code (208 atoms): 17 s on one H200.", "HSE06 single point with a search for lower states in our DFT code (208 atoms): 27 s on one H200.", "HSE06 relaxation of a reaction's end in our DFT code (208 atoms): 12 s on one H100.", "HSE06 relaxation of a reaction's end in our DFT code (208 atoms): 418 s on 16 vCPUs (Intel Xeon).", "HSE06 elastic band in our DFT code (208 atoms): 2,643 s on 16 vCPUs (AMD EPYC).", "HSE06 single point with a search for lower states in our DFT code, 3 runs (208 atoms): 580 to 1,419 s each on 16 vCPUs (AMD EPYC, Intel Xeon).", "HISS single point with a search for lower states in our DFT code, 3 runs (208 atoms): 957 to 1,527 s each on 16 vCPUs (AMD EPYC, Intel Xeon).", "HISS single point with a search for lower states in our DFT code (208 atoms): 50 s on one H200.", "RPBE single point with a search for lower states in our DFT code, 4 runs (208 atoms): 53 to 118 s each on 16 vCPUs (AMD EPYC, Intel Xeon).", "r²SCAN displacements of hydrogen in our DFT code, 3 runs (208 atoms): 88 to 310 s each on 16 vCPUs (AMD EPYC, AMD EPYC 9755, Intel Xeon)."]}